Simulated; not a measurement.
{"formula": "La2AgTe4", "space_group": "P2_1/m", "property": "relaxed structure and formation energy", "method": {"name": "r²SCAN+rVV10", "program": "dft"}, "notes": ["A learned potential took the relaxation's first steps, and DFT finished it. No distortion of lower symmetry was looked for, except any that an order of spins or orbitals brings, so the crystal may be unstable against one.", "The values with spin–orbit coupling rest on a further run, with no atom moved. All the others leave it out.", "The hull is built from a list of measured and predicted phases of these elements, in the same method. Most of those were relaxed by a learned potential and then loosely by DFT, which in a few left the potential's cell as it was.", "In our tests the cohesive energies of 22 transition metals missed by 0.4 eV per atom on average, and a compound carries its elements' errors in proportion.", "The states at the Fermi level are averaged over about 0.1 eV.", "A label such as La1 counts that element's sites, in the structure's order.", "The formation energy is relative to fcc Ag, double hcp La and trigonal Te.", "Our list of phases has no other structure of this formula, so none was compared."], "structure": {"cell": {"a": 7.813, "b": 6.455, "c": 9.077, "beta": 106.76}, "sites": [["Ag", "2e", 0.2275, 0.25, 0.18], ["La", "2e", 0.7508, 0.25, 0.563], ["La", "2e", 0.7702, 0.25, 0.0683], ["Te", "2e", 0.0647, 0.25, 0.8758], ["Te", "2e", 0.0704, 0.25, 0.4073], ["Te", "4f", 0.477, 0.0104, 0.7476]], "relaxed_in": "r²SCAN+rVV10", "before_relaxation": {"source": "a calculated one from the Alexandria database", "space_group": "P2_1/m", "cell": {"a": 7.939, "b": 6.348, "c": 9.161, "beta": 106.64}, "sites": [["Ag", "2e", 0.2202, 0.25, 0.1785], ["La", "2e", 0.751, 0.25, 0.5635], ["La", "2e", 0.7733, 0.25, 0.0687], ["Te", "2e", 0.067, 0.25, 0.8731], ["Te", "2e", 0.0722, 0.25, 0.411], ["Te", "4f", 0.4777, 0.0086, 0.7487]]}}, "values": {"formation_energy_eV_per_atom": -1.338, "energy_above_hull_meV_per_atom": 69, "cohesive_energy_eV_per_atom": 4.43, "band_gap_eV": 0.0, "states_at_fermi_level_per_eV_per_atom": 0.11, "unenhanced_sommerfeld_coefficient_mJ_per_K2_per_mol_of_atoms": 0.25, "density_g_per_cm3": 6.79, "volume_Å3_per_atom": 31.31, "magnetic_order": "none", "formation_energy_with_spin_orbit_eV_per_atom": -1.332, "band_gap_with_spin_orbit_eV": 0.0, "states_at_fermi_level_with_spin_orbit_per_eV_per_atom": 0.11, "dimensions_of_bonding": 3, "is_polar": false, "nearest_neighbours_Å": {"Ag–Te": 2.69, "La–Te": 3.17}, "neighbours": {"Ag": "4 Te (2 at 2.69 and 2 at 2.78 Å) and 1 La at 3.42 Å [AgTe₄, with angles of 74, 111 and 127°]", "La1": "8 Te at 3.17 to 3.50 Å", "La2": "8 Te at 3.27 to 3.50 Å and 1 Ag at 3.42 Å", "Te1": "1 Ag at 2.69 Å and 4 La (1 at 3.17, 1 at 3.27 and 2 at 3.46 Å)", "Te2": "1 Ag at 2.69 Å and 4 La (1 at 3.20, 1 at 3.29 and 2 at 3.50 Å)", "Te3": "1 Ag at 2.78 Å, 1 Te at 3.09 Å and 4 La at 3.32 to 3.50 Å"}, "lowest_mixture_of_other_formulas": [{"formula": "LaTe2", "space_group": "P4bm", "share_of_atoms": 0.857, "formation_energy_eV_per_atom": -1.642, "structure_is_from": "the Materials Project"}, {"formula": "Ag", "share_of_atoms": 0.143}], "energy_above_that_mixture_meV_per_atom": 69}, "notes_on_the_results": {"notes": ["Through its 4 Te, Ag shares edges with 7 La, and corners with 2 La. Through its 8 Te, La1 shares faces with 2 La, edges with 3 Ag and 6 La, and corners with 2 Ag and 6 La. Through its 8 Te, La2 shares faces with 2 La, edges with 4 Ag and 6 La, and corners with 6 La.", "No lower state came from starting with parallel spins."], "on_the_method": {"known_error": "On compounds with a large volume per atom in our tests, it missed measured formation enthalpies by 0.06 eV per atom and volumes by 1.7% on average. Its competing phases and elements may have used any of our builds. Put on one zero, their energies agreed within 0.13 meV per atom in nine of ten, but about one magnetic run in fifty ended in another state."}}, "run_times": {"relaxation_and_ground_state": ["The learned potential PET-MAD, first guess at the structure, which DFT may not use (14 atoms): 13 s on 4 vCPUs (AMD EPYC).", "r²SCAN+rVV10 single point (14 atoms, 24 k-points, spin-polarised): 36 s on 4 vCPUs (Intel Xeon).", "r²SCAN+rVV10 single point, 4 runs (14 atoms): from 7 s (80 k-points, spin-polarised, light settings) to 33 s (200 k-points) on 16 vCPUs, summing to 77 s.", "r²SCAN+rVV10 relaxation (14 atoms, 90 k-points, 7 steps): 13 s on 16 vCPUs (AMD EPYC).", "r²SCAN+rVV10 single point with band energies (14 atoms, 100 k-points, bands at 180 k-points): 40 s on 16 vCPUs (Intel Xeon).", "r²SCAN+rVV10 single point with density of states (14 atoms, 48 k-points, 384-point k-mesh for the density of states): 12 s on 16 vCPUs (AMD EPYC).", "r²SCAN+rVV10+SOC single point with density of states (14 atoms, 48 k-points, 384-point k-mesh for the density of states): 47 s on 16 vCPUs (AMD EPYC).", "Together these used 54 vCPU-minutes."]}}